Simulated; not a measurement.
{"formula": "Na2CO3", "space_group": "C2/m", "property": "Bader charges", "method": {"name": "r²SCAN, with Bader's analysis of the density", "program": "our DFT code", "known_error": "In our tests on over 100 crystals, our DFT code's and VASP's mean charges of an element differed by 0.01 e in the median, and by about 0.3 e at most, in perchlorates, where our DFT code's match a calculation with all the electrons."}, "notes": ["A Bader charge is not an oxidation state: in a salt it's usually smaller, and in an alloy it also counts how the atoms share the space.", "Our own script averages the atoms' charges, and gives any maximum of the density on a bond between two like atoms of a non-metal or metalloid to those atoms.", "The remaining notes are on the crystal's structure and ground state.", "The gap in r²SCAN is typically 20 to 30% too narrow, by our tests."], "values": {"mean_charges_e": {"Na": 0.89, "C": 2.33, "O": -1.37}, "mean_basin_volumes_Å3": {"Na": 8.2, "C": 3.3, "O": 15.9}}, "structure": {"cell": {"a": 8.813, "b": 5.276, "c": 5.949, "beta": 103.11}, "sites": [["Na", "2a", 0, 0, 0], ["Na", "2c", 0, 0, 0.5], ["Na", "4i", 0.3312, 0, 0.2603], ["C", "4i", 0.3361, 0, 0.7504], ["O", "4i", 0.2125, 0, 0.8312], ["O", "8j", 0.1017, 0.2892, 0.2914]], "relaxed_in": "r²SCAN", "starting_structure": "a calculated one from the Materials Project"}, "ground_state": {"method": "r²SCAN", "program": "our DFT code", "energy_above_hull_meV_per_atom": 0, "magnetic_order": "none"}, "run_times": {"this_property": ["Our DFT code, r²SCAN single point with Bader charges (12 atoms, 320 k-points): 14 s on 4 vCPUs (AMD EPYC)."]}}